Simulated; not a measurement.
{"formula": "AmMg3P3", "space_group": "P6_3/mmc", "property": "band gap", "method": {"name": "HSE06, without phonons or spin–orbit coupling", "program": "our DFT code", "known_error": "We have no test on such magnets, and in our tests on four magnetic dioxides of actinides HSE06 missed the measured gap by 0.3 eV on average."}, "notes": ["With americium this gap may depend on the code: in our one test, of its diiodide, VASP's was 0.4 eV narrower than our DFT code's.", "HSE06 with spin–orbit coupling isn't set up here for magnets.", "Spin–orbit coupling, which is left out, splits a partly filled f shell, and may change this gap markedly.", "The remaining notes are on the crystal's structure and ground state.", "Nearly all the compounds of Am from which the hull is built are copies of like elements' compounds, so a missing competing phase is likelier than usual.", "A partly filled 5f shell has several states in r²SCAN, and a calculation can end in one that is up to 0.1 eV per atom above the lowest, with another gap and another ranking of the magnetic orders. In our tests, r²SCAN's volumes for metals with moments on americium ran from 4 to 15% too large. In our tests against measurement, r²SCAN bound trivalent americium too weakly, by about 0.8 eV for each Am atom, and tetravalent by 0.4. So it can make americium divalent where it really isn't.", "The ground state's moments on americium are the spins alone, without the orbital moments that spin–orbit coupling brings. In trivalent americium, the usual kind, the orbital moment cancels the spin, so americium may really have no moment.", "DFT can miss strong correlation in the 5f bands of americium, so the real states at the Fermi level may be quite different.", "r²SCAN can give a metal moments that are too large, or that the real one lacks, and can choose the wrong order."], "caution": "The crystal's structure or ground state is in some doubt; see the notes after the results.", "structure": {"cell": {"a": 4.214, "c": 20.543}, "sites": [["Am", "2a", 0, 0, 0], ["Mg", "2c", "1/3", "2/3", 0.25], ["Mg", "4f", "1/3", "2/3", 0.6289], ["P", "2d", "1/3", "2/3", 0.75], ["P", "4f", "1/3", "2/3", 0.0788]], "relaxed_in": "r²SCAN", "starting_structure": "a guess, made by putting other elements into another crystal's structure, with its cell estimated from like compounds, by learned potentials and a fit to DFT's volumes"}, "values": {"band_gap_eV": 0.45, "gap_type": "indirect", "valence_top_at": "Γ", "conduction_bottom_at": "H", "least_direct_gap_eV": 1.35, "least_direct_gap_at": "A", "band_gap_with_spin_orbit_eV": null}, "ground_state": {"method": "r²SCAN", "program": "our DFT code", "energy_above_hull_meV_per_atom": 35, "band_gap_eV": 0.0, "band_gap_with_spin_orbit_eV": 0.0, "magnetic_order": "antiferromagnetic", "kind_of_order_is_decided_in_this_method": false}, "notes_on_the_results": {"notes": ["The remaining notes are on the crystal's structure and ground state.", "The magnetic order is undecided, since the lowest states are too close to rank with confidence.", "Spin–orbit coupling takes the ground state's density of states at the Fermi level from 0.43 to 0.29 per eV per atom."]}, "run_times": {"this_property": ["Our DFT code, HSE06 single point with band energies (14 atoms, 98 k-points, bands at 5 k-points, spin-polarised): 26 min on 16 vCPUs (Intel Xeon).", "Our DFT code, HSE06 single point with band energies (14 atoms, 98 k-points, bands at 5 k-points, spin-polarised): 5.2 min on 32 vCPUs (Intel Xeon).", "Our DFT code, PBEsol+U single point, 2 runs (14 atoms, 16 k-points, spin-polarised): 11 to 12 s each on 4 vCPUs (Intel Xeon).", "Our DFT code, PBEsol+U search for the lowest filling of the orbitals (14 atoms, 16 k-points, spin-polarised, light settings): 9 s on 4 vCPUs (Intel Xeon).", "Together these used 9.7 vCPU-hours."]}}